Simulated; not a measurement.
{"series": "Responses to fields and strains: AlN with 12 B on cation sites, in a cell of 48 formula units, stress-free", "what_changes": "the dopants' arrangement", "about": "These values are gathered from the members' own records, and the series may have further members that aren't given here. A pair of members is compared in the methods that have both. The methods disagree on it if two put it in opposite orders, each by more than any stated margin, and it's otherwise too close to tell if one is within that margin. Signs are counted likewise. A percentage is null where the mean size is within the margin. Agreement between methods doesn't show that they're right.", "quantities": [{"quantity": "the wurtzite phase's static permittivity along c", "methods_and_checks": ["DFT, for one domain at 0 K, from structures that the learned potential PET-MAD proposed. Each functional has its own relaxations. Against measurements, the static permittivity of stress-free cells in r²SCAN+rVV10 had errors of −35 to +15% (9 values) in AlN and its alloys."], "members": [{"member": "in quasi-random arrangement 1", "r²SCAN+rVV10": 11.8, "r²SCAN": 11.56, "PBEsol": 12.54, "LDA": 12.98, "HSE06": 10.96}, {"member": "in quasi-random arrangement 2", "r²SCAN+rVV10": 10.08, "r²SCAN": 10.12, "PBEsol": 10.54, "LDA": 10.21, "HSE06": 9.86}, {"member": "in quasi-random arrangement 3", "r²SCAN+rVV10": 10.1, "r²SCAN": 10.07, "PBEsol": 11.04, "LDA": 10.41, "HSE06": 9.88}, {"member": "in quasi-random arrangement 4", "r²SCAN+rVV10": 10.54, "r²SCAN": 10.61, "PBEsol": 10.95, "LDA": 10.58, "HSE06": 10.3}, {"member": "filling adjacent basal planes in turn", "r²SCAN+rVV10": 8.94, "r²SCAN": 8.96, "PBEsol": 9.56, "LDA": 9.32, "HSE06": 8.88}, {"member": "confined to every second basal plane", "r²SCAN+rVV10": 9.6, "r²SCAN": 9.63, "PBEsol": 10.22, "LDA": 9.94, "HSE06": 9.51}, {"member": "filling whole columns along c", "r²SCAN+rVV10": 9.87, "r²SCAN": 9.91, "PBEsol": 10.38, "LDA": 10.07, "HSE06": 9.7}], "agreement": {"margin": 0.05, "all methods": {"on_each_member's_sign": {"agree": 7, "disagree": 0}, "on_each_pair's_order": {"agree": 19, "disagree": 1, "too_close_to_tell": 1}}, "r²SCAN against r²SCAN+rVV10": {"on_each_member's_sign": {"agree": 7, "disagree": 0}, "on_each_pair's_order": {"agree": 20, "disagree": 0, "too_close_to_tell": 1}, "mean_difference": -0.01, "mean_absolute_difference_as_percent_of_the_mean_size": 0.7, "mean_absolute_difference_in_changes_between_members_as_percent_of_their_mean_size": 10.2}, "PBEsol against r²SCAN+rVV10": {"on_each_member's_sign": {"agree": 7, "disagree": 0}, "on_each_pair's_order": {"agree": 19, "disagree": 1, "too_close_to_tell": 1}, "mean_difference": 0.614, "mean_absolute_difference_as_percent_of_the_mean_size": 6.1, "mean_absolute_difference_in_changes_between_members_as_percent_of_their_mean_size": 21.1}, "LDA against r²SCAN+rVV10": {"on_each_member's_sign": {"agree": 7, "disagree": 0}, "on_each_pair's_order": {"agree": 20, "disagree": 0, "too_close_to_tell": 1}, "mean_difference": 0.369, "mean_absolute_difference_as_percent_of_the_mean_size": 3.6, "mean_absolute_difference_in_changes_between_members_as_percent_of_their_mean_size": 38.0}, "HSE06 against r²SCAN+rVV10": {"on_each_member's_sign": {"agree": 7, "disagree": 0}, "on_each_pair's_order": {"agree": 20, "disagree": 0, "too_close_to_tell": 1}, "mean_difference": -0.263, "mean_absolute_difference_as_percent_of_the_mean_size": 2.6, "mean_absolute_difference_in_changes_between_members_as_percent_of_their_mean_size": 25.2}}}, {"quantity": "the wurtzite phase's e33, in C/m²", "methods_and_checks": ["DFT, for one domain at 0 K, from structures that the learned potential PET-MAD proposed. Each functional has its own relaxations. Against measurements, the constants e of stress-free cells in r²SCAN+rVV10 had errors of −13 to +24% (14 values) in AlN and its alloys."], "members": [{"member": "in quasi-random arrangement 1", "r²SCAN+rVV10": 1.05, "r²SCAN": 1.0, "PBEsol": 1.17, "LDA": 1.16, "HSE06": 1.16}, {"member": "in quasi-random arrangement 2", "r²SCAN+rVV10": 1.24, "r²SCAN": 1.19, "PBEsol": 1.43, "LDA": 1.51, "HSE06": 1.35}, {"member": "in quasi-random arrangement 3", "r²SCAN+rVV10": 1.54, "r²SCAN": 1.47, "PBEsol": 1.79, "LDA": 1.78, "HSE06": 1.58}, {"member": "in quasi-random arrangement 4", "r²SCAN+rVV10": 1.35, "r²SCAN": 1.27, "PBEsol": 1.59, "LDA": 1.67, "HSE06": 1.49}, {"member": "filling adjacent basal planes in turn", "r²SCAN+rVV10": 1.36, "r²SCAN": 1.33, "PBEsol": 1.44, "LDA": 1.49, "HSE06": 1.4}, {"member": "confined to every second basal plane", "r²SCAN+rVV10": 1.51, "r²SCAN": 1.48, "PBEsol": 1.61, "LDA": 1.65, "HSE06": 1.56}, {"member": "filling whole columns along c", "r²SCAN+rVV10": 1.2, "r²SCAN": 1.12, "PBEsol": 1.46, "LDA": 1.54, "HSE06": 1.35}], "agreement": {"margin": 0.015, "all methods": {"on_each_member's_sign": {"agree": 7, "disagree": 0}, "on_each_pair's_order": {"agree": 15, "disagree": 5, "too_close_to_tell": 1}}, "r²SCAN against r²SCAN+rVV10": {"on_each_member's_sign": {"agree": 7, "disagree": 0}, "on_each_pair's_order": {"agree": 19, "disagree": 0, "too_close_to_tell": 2}, "mean_difference": -0.0557, "mean_absolute_difference_as_percent_of_the_mean_size": 4.2, "mean_absolute_difference_in_changes_between_members_as_percent_of_their_mean_size": 12.2}, "PBEsol against r²SCAN+rVV10": {"on_each_member's_sign": {"agree": 7, "disagree": 0}, "on_each_pair's_order": {"agree": 17, "disagree": 2, "too_close_to_tell": 2}, "mean_difference": 0.177, "mean_absolute_difference_as_percent_of_the_mean_size": 13.4, "mean_absolute_difference_in_changes_between_members_as_percent_of_their_mean_size": 43.4}, "LDA against r²SCAN+rVV10": {"on_each_member's_sign": {"agree": 7, "disagree": 0}, "on_each_pair's_order": {"agree": 16, "disagree": 4, "too_close_to_tell": 1}, "mean_difference": 0.221, "mean_absolute_difference_as_percent_of_the_mean_size": 16.8, "mean_absolute_difference_in_changes_between_members_as_percent_of_their_mean_size": 54.3}, "HSE06 against r²SCAN+rVV10": {"on_each_member's_sign": {"agree": 7, "disagree": 0}, "on_each_pair's_order": {"agree": 19, "disagree": 0, "too_close_to_tell": 2}, "mean_difference": 0.0914, "mean_absolute_difference_as_percent_of_the_mean_size": 6.9, "mean_absolute_difference_in_changes_between_members_as_percent_of_their_mean_size": 26.7}}}, {"quantity": "the wurtzite phase's d33 with its plane clamped, in pm/V", "methods_and_checks": ["DFT, for one domain at 0 K, from structures that the learned potential PET-MAD proposed. Each functional has its own relaxations. Against measurements, the constants d of stress-free cells in r²SCAN+rVV10 had errors of −22 to +28% (9 values) in AlN and its alloys."], "members": [{"member": "in quasi-random arrangement 1", "r²SCAN+rVV10": 2.58, "r²SCAN": 2.47, "PBEsol": 3.07, "LDA": 2.92, "HSE06": 2.83}, {"member": "in quasi-random arrangement 2", "r²SCAN+rVV10": 2.94, "r²SCAN": 2.82, "PBEsol": 3.59, "LDA": 3.59, "HSE06": 3.16}, {"member": "in quasi-random arrangement 3", "r²SCAN+rVV10": 3.64, "r²SCAN": 3.49, "PBEsol": 4.57, "LDA": 4.32, "HSE06": 3.74}, {"member": "in quasi-random arrangement 4", "r²SCAN+rVV10": 3.41, "r²SCAN": 3.24, "PBEsol": 4.26, "LDA": 4.24, "HSE06": 3.76}, {"member": "filling adjacent basal planes in turn", "r²SCAN+rVV10": 3.26, "r²SCAN": 3.21, "PBEsol": 3.72, "LDA": 3.66, "HSE06": 3.39}, {"member": "confined to every second basal plane", "r²SCAN+rVV10": 3.52, "r²SCAN": 3.45, "PBEsol": 3.99, "LDA": 3.9, "HSE06": 3.65}, {"member": "filling whole columns along c", "r²SCAN+rVV10": 3.13, "r²SCAN": 2.96, "PBEsol": 3.98, "LDA": 4.0, "HSE06": 3.44}], "agreement": {"margin": 0.05, "all methods": {"on_each_member's_sign": {"agree": 7, "disagree": 0}, "on_each_pair's_order": {"agree": 15, "disagree": 3, "too_close_to_tell": 3}}, "r²SCAN against r²SCAN+rVV10": {"on_each_member's_sign": {"agree": 7, "disagree": 0}, "on_each_pair's_order": {"agree": 19, "disagree": 0, "too_close_to_tell": 2}, "mean_difference": -0.12, "mean_absolute_difference_as_percent_of_the_mean_size": 3.7, "mean_absolute_difference_in_changes_between_members_as_percent_of_their_mean_size": 13.0}, "PBEsol against r²SCAN+rVV10": {"on_each_member's_sign": {"agree": 7, "disagree": 0}, "on_each_pair's_order": {"agree": 18, "disagree": 2, "too_close_to_tell": 1}, "mean_difference": 0.671, "mean_absolute_difference_as_percent_of_the_mean_size": 20.9, "mean_absolute_difference_in_changes_between_members_as_percent_of_their_mean_size": 54.8}, "LDA against r²SCAN+rVV10": {"on_each_member's_sign": {"agree": 7, "disagree": 0}, "on_each_pair's_order": {"agree": 18, "disagree": 3}, "mean_difference": 0.593, "mean_absolute_difference_as_percent_of_the_mean_size": 18.5, "mean_absolute_difference_in_changes_between_members_as_percent_of_their_mean_size": 60.0}, "HSE06 against r²SCAN+rVV10": {"on_each_member's_sign": {"agree": 7, "disagree": 0}, "on_each_pair's_order": {"agree": 18, "disagree": 1, "too_close_to_tell": 2}, "mean_difference": 0.213, "mean_absolute_difference_as_percent_of_the_mean_size": 6.6, "mean_absolute_difference_in_changes_between_members_as_percent_of_their_mean_size": 26.6}}}, {"quantity": "the wurtzite phase's thickness coupling kt², in %", "methods_and_checks": ["DFT, for one domain at 0 K, from structures that the learned potential PET-MAD proposed. Each functional has its own relaxations. Against measurements, the coupling of stress-free cells in r²SCAN+rVV10 had errors of −4 to +94% (7 values) in AlN and its alloys."], "members": [{"member": "in quasi-random arrangement 1", "r²SCAN+rVV10": 2.5, "r²SCAN": 2.4, "PBEsol": 3.1, "LDA": 2.9, "HSE06": 3.3}, {"member": "in quasi-random arrangement 2", "r²SCAN+rVV10": 3.9, "r²SCAN": 3.6, "PBEsol": 5.2, "LDA": 5.6, "HSE06": 4.7}, {"member": "in quasi-random arrangement 3", "r²SCAN+rVV10": 5.9, "r²SCAN": 5.4, "PBEsol": 7.7, "LDA": 7.7, "HSE06": 6.3}, {"member": "in quasi-random arrangement 4", "r²SCAN+rVV10": 4.7, "r²SCAN": 4.2, "PBEsol": 6.5, "LDA": 7.0, "HSE06": 5.8}, {"member": "filling adjacent basal planes in turn", "r²SCAN+rVV10": 5.3, "r²SCAN": 5.1, "PBEsol": 5.9, "LDA": 6.2, "HSE06": 5.7}, {"member": "confined to every second basal plane", "r²SCAN+rVV10": 5.9, "r²SCAN": 5.6, "PBEsol": 6.6, "LDA": 6.8, "HSE06": 6.3}, {"member": "filling whole columns along c", "r²SCAN+rVV10": 4.1, "r²SCAN": 3.6, "PBEsol": 5.9, "LDA": 6.5, "HSE06": 5.1}], "agreement": {"margin": 0.15, "all methods": {"on_each_member's_sign": {"agree": 7, "disagree": 0}, "on_each_pair's_order": {"agree": 16, "disagree": 4, "too_close_to_tell": 1}}, "r²SCAN against r²SCAN+rVV10": {"on_each_member's_sign": {"agree": 7, "disagree": 0}, "on_each_pair's_order": {"agree": 19, "disagree": 0, "too_close_to_tell": 2}, "mean_difference": -0.343, "mean_absolute_difference_as_percent_of_the_mean_size": 7.4, "mean_absolute_difference_in_changes_between_members_as_percent_of_their_mean_size": 13.0}, "PBEsol against r²SCAN+rVV10": {"on_each_member's_sign": {"agree": 7, "disagree": 0}, "on_each_pair's_order": {"agree": 17, "disagree": 1, "too_close_to_tell": 3}, "mean_difference": 1.23, "mean_absolute_difference_as_percent_of_the_mean_size": 26.6, "mean_absolute_difference_in_changes_between_members_as_percent_of_their_mean_size": 46.1}, "LDA against r²SCAN+rVV10": {"on_each_member's_sign": {"agree": 7, "disagree": 0}, "on_each_pair's_order": {"agree": 17, "disagree": 3, "too_close_to_tell": 1}, "mean_difference": 1.49, "mean_absolute_difference_as_percent_of_the_mean_size": 32.2, "mean_absolute_difference_in_changes_between_members_as_percent_of_their_mean_size": 63.0}, "HSE06 against r²SCAN+rVV10": {"on_each_member's_sign": {"agree": 7, "disagree": 0}, "on_each_pair's_order": {"agree": 19, "disagree": 0, "too_close_to_tell": 2}, "mean_difference": 0.7, "mean_absolute_difference_as_percent_of_the_mean_size": 15.2, "mean_absolute_difference_in_changes_between_members_as_percent_of_their_mean_size": 24.0}}}, {"quantity": "the wurtzite phase's C33, in GPa", "methods_and_checks": ["DFT, for one domain at 0 K, from structures that the learned potential PET-MAD proposed. Each functional has its own relaxations. Against measurements, the stiffness of stress-free cells in r²SCAN+rVV10 had errors of −16 to +14% (19 values) in AlN and its alloys."], "members": [{"member": "in quasi-random arrangement 1", "r²SCAN+rVV10": 406.0, "r²SCAN": 404.0, "PBEsol": 382.0, "LDA": 399.0, "HSE06": 410.0}, {"member": "in quasi-random arrangement 2", "r²SCAN+rVV10": 423.0, "r²SCAN": 421.0, "PBEsol": 400.0, "LDA": 419.0, "HSE06": 427.0}, {"member": "in quasi-random arrangement 3", "r²SCAN+rVV10": 422.0, "r²SCAN": 421.0, "PBEsol": 391.0, "LDA": 412.0, "HSE06": 422.0}, {"member": "in quasi-random arrangement 4", "r²SCAN+rVV10": 395.0, "r²SCAN": 392.0, "PBEsol": 374.0, "LDA": 393.0, "HSE06": 398.0}, {"member": "filling adjacent basal planes in turn", "r²SCAN+rVV10": 418.0, "r²SCAN": 416.0, "PBEsol": 388.0, "LDA": 406.0, "HSE06": 414.0}, {"member": "confined to every second basal plane", "r²SCAN+rVV10": 431.0, "r²SCAN": 429.0, "PBEsol": 403.0, "LDA": 423.0, "HSE06": 429.0}, {"member": "filling whole columns along c", "r²SCAN+rVV10": 384.0, "r²SCAN": 380.0, "PBEsol": 366.0, "LDA": 386.0, "HSE06": 391.0}], "agreement": {"margin": 1.5, "all methods": {"on_each_member's_sign": {"agree": 7, "disagree": 0}, "on_each_pair's_order": {"agree": 20, "disagree": 0, "too_close_to_tell": 1}}, "r²SCAN against r²SCAN+rVV10": {"on_each_member's_sign": {"agree": 7, "disagree": 0}, "on_each_pair's_order": {"agree": 20, "disagree": 0, "too_close_to_tell": 1}, "mean_difference": -2.29, "mean_absolute_difference_as_percent_of_the_mean_size": 0.6, "mean_absolute_difference_in_changes_between_members_as_percent_of_their_mean_size": 5.2}, "PBEsol against r²SCAN+rVV10": {"on_each_member's_sign": {"agree": 7, "disagree": 0}, "on_each_pair's_order": {"agree": 20, "disagree": 0, "too_close_to_tell": 1}, "mean_difference": -25.0, "mean_absolute_difference_as_percent_of_the_mean_size": 6.1, "mean_absolute_difference_in_changes_between_members_as_percent_of_their_mean_size": 29.1}, "LDA against r²SCAN+rVV10": {"on_each_member's_sign": {"agree": 7, "disagree": 0}, "on_each_pair's_order": {"agree": 20, "disagree": 0, "too_close_to_tell": 1}, "mean_difference": -5.86, "mean_absolute_difference_as_percent_of_the_mean_size": 1.6, "mean_absolute_difference_in_changes_between_members_as_percent_of_their_mean_size": 29.1}, "HSE06 against r²SCAN+rVV10": {"on_each_member's_sign": {"agree": 7, "disagree": 0}, "on_each_pair's_order": {"agree": 20, "disagree": 0, "too_close_to_tell": 1}, "mean_difference": 1.71, "mean_absolute_difference_as_percent_of_the_mean_size": 0.8, "mean_absolute_difference_in_changes_between_members_as_percent_of_their_mean_size": 23.0}}}]}